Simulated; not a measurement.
{"formula": "In2Ru2O7", "space_group": "Fd-3m", "property": "effective masses", "method": {"name": "r²SCAN without spin–orbit coupling or phonons, as the bare bands' conductivity masses, averaged over each edge's carriers at 300 K", "program": "The DFT code and BoltzTraP2 26.3.1", "known_error": "We have no test on magnets, whose masses depend strongly on the functional."}, "notes": ["The distance to the next band is the least at one k-point, among the states within 0.1 eV of the edge.", "The masses are averaged over magnetic domains.", "Spin–orbit coupling on its heavy atoms can change the masses markedly.", "The moments are held in their order, which a real crystal may have lost at 300 K. Another order, even of nearly the same energy, can halve or double a heavy mass.", "Coordinates of k are in the reciprocal axes of the conventional cell.", "The remaining notes are on the crystal's structure and ground state.", "r²SCAN can choose the wrong magnetic order, or give one to a crystal that really has none."], "caution": "Some of these results are doubtful; see the notes after them.", "structure": {"origin_choice": 2, "cell": {"a": 9.99}, "sites": [["In", "16c", 0, 0, 0], ["Ru", "16d", 0.5, 0.5, 0.5], ["O", "8a", 0.125, 0.125, 0.125], ["O", "48f", 0.412, 0.125, 0.125]], "relaxed_in": "r²SCAN", "starting_structure": "a calculated one from the Alexandria database"}, "values": {"electron_mass_mₑ": 2.9, "electron_density_of_states_mass_mₑ": 4.7, "effective_density_of_conduction_states_at_300_K_per_cm3": 2.5e+20, "conduction_bottom_at": "near k = (0.25, 0, 0)", "distance_to_the_next_conduction_band_of_its_spin_eV": 0.07, "hole_mass_mₑ": 1.5, "hole_density_of_states_mass_mₑ": 1.6, "effective_density_of_valence_states_at_300_K_per_cm3": 5.1e+19, "valence_top_at": "X", "distance_to_the_next_valence_band_of_its_spin_eV": 0.28}, "ground_state": {"method": "r²SCAN", "program": "dft", "energy_above_hull_meV_per_atom": 49, "magnetic_order": "antiferromagnetic", "kind_of_order_is_decided_in_this_method": false}, "notes_on_the_results": {"notes": ["HSE06 puts the conduction bottom at Γ, so the electrons' masses may differ from these.", "The gap of these bands, 0.24 eV, is well under HSE06's, 1.59, but HSE06 can overstate the gaps of such compounds, so either may be the nearer.", "The real crystal may be a metal, without these band edges.", "The remaining notes are on the crystal's structure and ground state.", "The magnetic order is undecided, since the states that were compared may fill their orbitals differently.", "In its magnetic order, a distortion shifts atoms by up to 0.02 Å, which is averaged out in the structure that is given.", "Without a U, the gap in r²SCAN of a compound with moments on an open d shell can be several times too narrow.", "The ground state leaves out spin–orbit coupling, which is strong on Ru, and can change or remove the moments, and with them the order and any gap."]}, "run_times": {"this_property": ["r²SCAN single point with band energies, 6 runs (22 atoms, 432 k-points, spin-polarised): from 28 s (bands at 1 k-point) to 2.5 min (bands at 320 k-points) on 16 vCPUs (AMD EPYC), summing to 6.6 min.", "BoltzTraP2, band interpolation and Boltzmann transport (22 atoms, 10 bands, 532 irreducible k-points): 12 s on 4 vCPUs (Intel Xeon).", "Together these used 1.8 vCPU-hours."]}}